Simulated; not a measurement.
{"subject": "Segregation of S in place of Mo to the coincidence interface of tetragonal MoSi2(110) with bcc Ta(110)", "series": ["Guests in place of Mo at the coincidence interface of tetragonal MoSi2(110) with bcc Ta(110), in which the guest changes", "S in place of Mo at the interfaces of MoSi2 (C11b), in which the other material or the faces that meet changes"], "method": "Plane-wave PAW r²SCAN, at a cutoff of 450 eV, with no spin–orbit coupling, zero-point energy or entropy. The periodic cell has 164 sites and one guest for every 1.06 nm² of the interface, 9.1 Å from its images. Its size is fixed, and its second interface, whose atoms are held, is 13.6 Å away across the MoSi2. The learned potential PET-MAD proposed forms at the interface from 30 starts. r²SCAN relaxed 3 of those forms, mostly the likeliest to be lowest. The perfect crystal, in a cell of 81 sites, was searched likewise. Throughout, the perfect crystal included, the guest replaces one Mo atom. It may prefer another sort of site, which isn't compared here. A guest beside a vacancy wasn't tried, and a large one may lie lower there. Nor was it tried on the sites of the Ta or inside that, where it may lie lower. Relaxations ran to 0.015 eV/Å, looser than the program's default, on 4 k-points with a Gaussian smearing of 0.25 eV. Each energy is a single point on 22 k-points, at a smearing of 0.15 eV, with a search for lower electronic states, extrapolated to no smearing. In those the program solves a few k-points and interpolates to the rest, which isn't its default, and the search's trials take a coarser mesh. The other cells' meshes are about as dense. The other methods are such single points on r²SCAN's lowest structures, scaled to their own volume of MoSi2: PBEsol (300 eV, lengths × 0.9978) and RPBE (300 eV, lengths × 1.0101). Neighbours are an element's atoms up to 1.25 times as far as its nearest. A segregation energy is a form's energy less that of the guest's lowest form in the perfect crystal, so a negative one means that the interface binds it. The perfect crystal's lowest form was also relaxed in r²SCAN in a cell of 432 sites. That changes its lowest energy by +0.00 eV in r²SCAN, +0.01 eV in PBEsol and +0.01 eV in RPBE, and the segregation energies count from there. Whether the guest would dissolve or precipitate isn't tested.", "known_errors": "In our tests on 6 cases at interfaces, twice the area moved the lowest segregation energy by 0.04 eV on average (8% of the mean size, and at most 0.11 eV), and the change in the work of separation by 0.07 eV on average (8% of the mean size, and at most 0.18 eV). Harder searches on other potentials found a form over 0.05 eV lower, in the bulk or at the interface, in none of 20 random cases, and on the faces in 4 of 20. None of those tests had a compound wire or SiO2. In MoSi2 and WSi2 a defect's energy can converge slowly with the cell's size. So a weak binding's sign may differ at a lower coverage. ", "lab_check": "Too few measurements could be compared to pass or fail our segregation energies at interfaces. Against the only one, a loosely measured enthalpy at Al's interface with Al₂O₃, r²SCAN bound the guest too weakly, by 57% of the measured size.", "clean_interface": {"method": "r²SCAN", "surface_cells_of_wire_and_partner": [3, 7], "angle_between_their_shortest_lattice_vectors_deg": 24.7, "wire_strain_percent": 0, "partner_principal_strains_percent": [1.4, -3.1], "wire_thickness_A": 13.6, "partner_thickness_A": 9.4, "wire_atoms_in_a_full_layer": 18, "wire_atoms_added_at_the_interface": 0, "wires_outer_layers": [{"atoms": 18, "spacing_from_the_partners_first_layer_A": 2.33}], "pairs_across_the_interface": {"Mo-Ta": {"shortest_A": 2.72, "within_3.89_A": {"pairs_per_nm2": 18.8, "mean_A": 3.07}}, "Si-Ta": {"shortest_A": 2.63, "within_3.37_A": {"pairs_per_nm2": 26.4, "mean_A": 2.77}}}, "work_of_separation_J_m2": 4.39, "work_of_parting_one_layer_within_the_wire_J_m2": 3.89, "found_by": "learned potentials' searches over translations and the number of the wire's formula units, with the lowest forms relaxed in r²SCAN. The orientation and termination were chosen, and the interface was kept sharp."}, "in_the_perfect_crystal": [{"form": "in place of Mo", "r²SCAN": {"site_without_the_guest": {"neighbours": "10 Si at a mean 2.60 Å and 4 Mo at a mean 3.20 Å", "Voronoi_volume_A3": 13.3}, "guest_off_that_site_A": 0.84, "guest_to_neighbours_A": {"Si": [2.08, 2.38, 2.38, 2.39, 2.39]}, "guest_Voronoi_volume_A3": 13.6, "largest_move_of_the_host_A": 0.3, "guest_Bader_charge_e": -1.58}}], "at_the_interface": [{"form": "in place of Mo, 0.6 Å from the plane (the roomiest site)", "such_places_per_nm2": 1.88, "r²SCAN": {"site_without_the_guest": {"neighbours": "8 Si at a mean 2.61 Å, 2 Ta at a mean 2.79 Å and 2 Mo at a mean 3.16 Å", "Voronoi_volume_A3": 14.0}, "guest_off_that_site_A": 1.01, "guest_to_neighbours_A": {"Si": [2.26, 2.45, 2.56], "Ta": [2.37, 2.55, 2.6]}, "guest_Voronoi_volume_A3": 14.7, "largest_move_of_the_host_A": 0.38, "guest_Bader_charge_e": -1.36, "segregation_energy_eV": -3.04}}, {"form": "in place of Mo, 0.4 Å from the plane", "such_places_per_nm2": 3.77, "r²SCAN": {"site_without_the_guest": {"neighbours": "8 Si at a mean 2.59 Å, 3 Ta at a mean 2.99 Å and 2 Mo at a mean 3.15 Å", "Voronoi_volume_A3": 13.9}, "guest_off_that_site_A": 1.02, "guest_to_neighbours_A": {"Ta": [2.37, 2.42, 2.45], "Si": [2.41, 2.6, 2.73]}, "guest_Voronoi_volume_A3": 14.6, "largest_move_of_the_host_A": 0.15, "guest_Bader_charge_e": -1.21, "segregation_energy_eV": -2.84}}, {"form": "in place of Mo, 3.8 Å from the plane (the tightest site)", "such_places_per_nm2": 1.88, "r²SCAN": {"site_without_the_guest": {"neighbours": "10 Si at a mean 2.61 Å and 4 Mo at a mean 3.19 Å", "Voronoi_volume_A3": 13.4}, "guest_off_that_site_A": 0.87, "guest_to_neighbours_A": {"Si": [2.2, 2.25, 2.25], "Mo": [2.59]}, "guest_Voronoi_volume_A3": 14.2, "largest_move_of_the_host_A": 0.27, "guest_Bader_charge_e": -1.53, "segregation_energy_eV": -0.45}}], "lowest_form": {"segregation_energy_eV": {"r²SCAN": -3.04, "PBEsol": -2.81, "RPBE": -2.66}, "agreement": "The methods agree on the sign. In r²SCAN, PBEsol and RPBE the interface binds the guest. They span 0.38 eV, or 12% of the largest."}, "cohesion": {"method": "The cell is parted between its two materials by 13 Å of vacuum, with a dipole correction, and relaxed. The change in the work of separation is the guest's energy on the faces less that in its lowest form at the interface (Rice and Wang's measure), so a positive one strengthens it and a negative one embrittles it. This is ideal brittle parting, with no plasticity, and it matters only as far as the guest gathers there. r²SCAN relaxed 2 of the potential's forms on the faces. The two materials stay joined at the cell's second interface.", "lab_check": "This sort missed its lab check, of the sign of a guest's effect on adhesion. With the guest in the lowest form that counted on either face, r²SCAN (in some cases r²SCAN+rVV10) had the right sign in 12 of 13 cases where it lowers a measured adhesion, and in 6 of 11 where it raises one (3 of 11 before we found values on oxides' faces unsound, and stopped counting them). With the guest kept on the wire's face those were 9 of 13 and 9 of 11. Most of the measurements are loose, and a bare face can be far more reactive than a real one.", "with_the_guest_on_the_face_of_the_wire": {"form": "1.7 Å beyond the outermost plane of the face of MoSi2, with one Mo site left empty 3.1 Å away", "r²SCAN": {"site_without_the_guest": {"neighbours": "8 Si at a mean 2.59 Å and 2 Mo at a mean 3.15 Å"}, "guest_off_that_site_A": 3.12, "guest_to_neighbours_A": {"Si": [2.21, 2.21], "Mo": [2.64]}, "largest_move_of_the_host_A": 0.11, "guest_Bader_charge_e": -1.29, "change_in_work_function_eV": 0.26, "segregation_energy_eV": -6.57}, "change_in_work_of_separation_eV_per_guest": {"r²SCAN": -3.54, "PBEsol": -3.16, "RPBE": -3.39}, "at_this_coverage": {"r²SCAN": {"J_m2": -0.53, "percent_of_the_clean_work": -12.2}}, "agreement": "The methods agree on the sign. In r²SCAN, PBEsol and RPBE it lowers the work of this parting, which isn't the easiest. They span 0.38 eV, or 11% of the largest."}, "with_the_guest_on_the_face_of_the_other_material": {"form": "1.7 Å beyond the outermost plane of the face of Ta, with one Mo site left empty on the other face", "r²SCAN": {"site_without_the_guest": {"neighbours": "8 Si at a mean 2.59 Å and 2 Mo at a mean 3.15 Å"}, "guest_to_neighbours_A": {"Ta": [2.43, 2.43, 2.76, 2.76]}, "largest_move_of_the_host_A": 0.13, "guest_Bader_charge_e": -1.11, "change_in_work_function_eV": 0.02, "segregation_energy_eV": -7.95}, "change_in_work_of_separation_eV_per_guest": {"r²SCAN": -4.91, "PBEsol": -4.39, "RPBE": -4.56}, "at_this_coverage": {"r²SCAN": {"J_m2": -0.74, "percent_of_the_clean_work": -16.9}}, "agreement": "The methods agree on the sign. In r²SCAN, PBEsol and RPBE it lowers the work of separation of the interface. They span 0.52 eV, or 11% of the largest."}, "notes_on_the_results": {"doubts": ["The clean MoSi2 parts more easily within itself, so this isn't where the joint would break, and its own atoms may also gain by staying on the other face."]}}, "structure": {"about": "The lowest form at the interface, relaxed in r²SCAN, in Å, from the guest outwards. The interface is normal to z.", "cell": [[-4.539, 7.837, 0.0], [-9.013, -7.837, 0.0], [0.0, 0.0, 23.066]], "atoms": "S 0.00 0.00 0.00; Si -1.83 -1.25 -0.47; Ta 0.77 -1.13 1.94; Si -1.65 1.69 -0.65; Ta 1.01 1.64 1.67; Si 0.74 -2.39 -0.55; Ta -1.93 0.12 1.73; Si -0.37 -0.29 -2.93; Si 0.69 2.98 -0.63; Si 2.97 -0.93 -0.54; Si 1.77 0.98 -2.79; Si 2.94 1.80 -0.41; Mo -0.44 2.31 -2.87; Mo 1.84 -1.61 -2.82; Ta -1.65 2.85 1.79; Mo -3.81 0.30 -0.72; Ta -2.34 -2.71 1.77; Ta 3.54 0.50 1.78; Mo -1.52 -3.65 -0.68; Si -2.67 0.97 -2.88; Si -0.41 -2.93 -2.85; Ta 0.30 -3.79 1.76; Mo -2.64 -1.63 -2.85; Ta -0.51 0.88 4.11; Ta 3.29 -2.25 1.81; Mo -1.57 4.25 -0.63; Si -3.86 -2.43 -0.56; Ta -0.85 -1.92 4.17; Ta 2.11 -0.25 4.17; Ta 1.25 4.39 1.73; Si 1.81 3.63 -2.86; Si 4.08 -0.30 -2.84; Ta -4.57 1.26 1.71; Si 0.73 -5.02 -0.51; Mo 0.72 0.34 -5.14; Mo 2.92 4.31 -0.68; Mo 5.21 0.38 -0.68; Ta 2.39 2.54 4.11; Ta -3.43 -0.77 4.10; Ta 3.87 3.36 1.74; Ta -4.89 -1.60 1.71; Si 1.84 -4.25 -2.83; Mo 4.04 2.30 -2.82; Si -1.55 -0.98 -5.13; Ta 1.76 -3.06 4.15; Ta -0.18 3.66 4.12; Ta -3.11 2.00 4.14; Si -1.54 1.65 -5.13; Si 0.73 -2.27 -5.12; Si -0.44 4.93 -2.82; Si -4.94 -0.31 -2.88; Si 0.64 5.68 -0.50; Si -2.67 -4.24 -2.87; Si 0.69 2.95 -5.13; Si 2.96 -0.97 -5.11; Si 2.97 1.65 -5.09; Si -6.09 -0.91 -0.60; Si -3.81 -4.87 -0.58; Mo -0.41 -5.56 -2.87; Ta -1.17 -4.71 4.12; Ta -2.61 -5.56 1.71; Mo -3.80 0.33 -5.13; Ta 4.67 -1.39 4.16; Si -4.94 -2.93 -2.87; Mo -1.54 -3.58 -5.12; Si -1.50 -6.28 -0.58; Ta 0.59 -1.07 6.45; Ta 4.98 1.43 4.13; Ta -3.75 -3.59 4.16; Ta 0.93 1.72 6.44; Ta -2.00 0.06 6.43; Si -3.78 -2.27 -5.12; Mo -1.56 4.26 -5.10; Mo 1.81 6.23 -2.87; Si 0.71 -4.90 -5.11; Ta -1.68 2.84 6.44; Ta 2.70 5.35 4.12; Mo 2.96 4.25 -5.12; Ta -6.00 0.33 4.15; Mo 5.22 0.34 -5.11; Ta 3.51 0.59 6.44; Si -0.39 -0.31 -7.39; Ta -2.32 -2.74 6.48; Ta 0.27 -3.86 6.44; Ta 3.20 -2.20 6.46; Si 0.70 5.57 -5.11; Ta 1.57 7.23 1.73; Si 1.84 0.98 -7.39; Mo -0.42 2.30 -7.38; Mo 1.86 -1.63 -7.38; Si -2.66 -6.85 -2.87; Si -2.68 0.98 -7.39; Ta 1.24 4.50 6.43; Si -0.41 -2.94 -7.38; Si -6.08 -0.98 -5.12; Mo -2.66 -1.62 -7.37; Ta -4.58 1.18 6.48; Si -3.81 -4.90 -5.11; Si -1.52 -6.19 -5.12; Ta 3.83 3.39 6.47; Ta -4.89 -1.63 6.45; Si 1.85 3.61 -7.38; Si 4.11 -0.31 -7.38; Si 1.87 -4.23 -7.38; Mo 4.10 2.29 -7.37; Ta -0.57 0.92 8.77; Si -0.44 4.90 -7.38; Si -4.91 -0.31 -7.38; Si -2.64 -4.23 -7.38; Ta -2.62 -5.55 6.46; Ta 6.10 -0.53 6.48; Ta 2.04 -0.26 8.77; Ta -0.85 -1.81 8.85; Mo -0.39 -5.54 -7.37; Si -4.93 -2.94 -7.38; Ta 1.70 -3.00 8.77; Ta 2.32 2.47 8.85; Ta -0.23 3.66 8.77; Ta -3.47 -0.70 8.86; Ta -3.12 2.11 8.85; Mo 0.73 0.33 -9.66; Si -1.52 -0.99 -9.64; Mo 1.83 6.21 -7.37; Si -1.53 1.62 -9.66; Si 0.74 -2.30 -9.66; Ta -1.21 -4.62 8.86; Ta 4.59 -1.45 8.85; Si 0.71 2.96 -9.66; Si 2.98 -0.96 -9.66; Si 2.98 1.66 -9.64; Ta 4.95 1.36 8.86; Ta -3.77 -3.59 8.88; Mo -3.78 0.31 -9.63; Mo -1.51 -3.60 -9.63; Si -2.66 -6.86 -7.38; Si -3.78 -2.28 -9.63; Ta 2.68 5.28 8.86; Mo -1.54 4.25 -9.66; Ta -6.04 0.33 8.88; Si 0.75 -4.91 -9.64; Mo 2.96 4.27 -9.63; Mo 5.23 0.35 -9.63; Si 0.71 5.58 -9.64; Si -0.38 -0.36 11.15; Si 1.85 1.02 11.15; Si -6.05 -0.98 -9.63; Si -2.60 0.84 11.09; Mo -0.40 2.29 11.19; Si -3.78 -4.89 -9.62; Mo 1.87 -1.63 11.19; Si -0.33 -3.08 11.09; Si -1.51 -6.20 -9.63; Mo -2.62 -1.69 11.25; Si 4.07 -0.18 11.09; Si 1.81 3.74 11.09; Si -2.65 3.55 11.15; Si -4.88 -0.40 11.17; Mo 4.09 2.35 11.25; Si -0.42 4.94 11.15; Si -2.61 -4.31 11.17; Si -4.93 -2.86 11.17; Mo -0.35 -5.61 11.25; Mo 1.82 6.27 11.25; Si -2.66 -6.78 11.17"}, "run_times": ["relaxations with the learned potential PET-MAD, which propose the guest's sites, 3 runs (81 to 164 atoms): 66 to 213 s each on 16 vCPUs (AMD EPYC, Intel Xeon).", "r²SCAN relaxation, 14 runs (81 to 164 atoms): 65 to 2,808 s each on 8 vCPUs (AMD EPYC, Intel Xeon).", "r²SCAN single point, with a search for lower electronic states, in the DFT code, 4 runs (81 atoms): 222 to 372 s each on 8 vCPUs (AMD EPYC).", "PBEsol stresses of the perfect crystal, for its lattice, in the DFT code (3 atoms): 20 s on 16 vCPUs (AMD EPYC).", "PBEsol single point, with a search for lower electronic states, in the DFT code, 4 runs (81 atoms): 78 to 132 s each on 8 vCPUs (AMD EPYC).", "RPBE stresses of the perfect crystal, for its lattice, in the DFT code (3 atoms): 19 s on 16 vCPUs (AMD EPYC).", "RPBE single point, with a search for lower electronic states, in the DFT code, 4 runs (81 atoms): 99 to 120 s each on 8 vCPUs (AMD EPYC).", "r²SCAN single point, with a search for lower electronic states, in the DFT code, 2 runs (164 atoms): 55 to 122 s each on one H200.", "r²SCAN single point, with a search for lower electronic states, in the DFT code, 3 runs (164 atoms): 1,199 to 1,608 s each on 16 vCPUs (AMD EPYC, Intel Xeon).", "PBEsol single point, with a search for lower electronic states, in the DFT code, 5 runs (164 to 432 atoms): 23 to 35 s each on one H100.", "PBEsol single point, with a search for lower electronic states, in the DFT code, 2 runs (164 atoms): 21 to 28 s each on one H200.", "RPBE single point, with a search for lower electronic states, in the DFT code, 5 runs (164 to 432 atoms): 23 to 39 s each on one H100.", "RPBE single point, with a search for lower electronic states, in the DFT code, 2 runs (164 atoms): 22 to 31 s each on one H200.", "r²SCAN single point, with a search for lower electronic states, in the DFT code, 4 runs (164 to 432 atoms): 69 to 104 s each on one H100.", "rev-vdW-DF2 stresses of the perfect crystal, for its lattice, in the DFT code (3 atoms): 36 s on 16 vCPUs (Intel Xeon).", "rev-vdW-DF2 single point, with a search for lower electronic states, in the DFT code, 2 runs (81 atoms): 110 to 112 s each on 8 vCPUs (AMD EPYC).", "r²SCAN relaxation (432 atoms): 18 s on one H100.", "rev-vdW-DF2 single point, with a search for lower electronic states, in the DFT code, 2 runs (432 atoms): 26 to 34 s each on one H100."]}